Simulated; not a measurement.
{"formula": "Tl4CeY3S8", "space_group": "R-3m", "property": "band gap", "method": {"name": "HSE06, without phonons or spin–orbit coupling", "program": "dft", "known_error": "We have no test on such magnets, and in our tests on 44 magnetic insulators of 3d metals HSE06 missed the measured gap by 0.7 eV on average."}, "notes": ["Whether the gap is direct is left open, since the calculated cell is nearly 4 copies of a smaller one, whose bands it folds together.", "Spin–orbit coupling, which is left out, splits a partly filled f shell, and may change this gap markedly.", "The remaining notes are on the crystal's structure and ground state.", "r²SCAN leaves the 4f electron of trivalent Ce at the Fermi level, which can make an insulator a metal. A partly filled 4f shell has several states in r²SCAN, and a calculation can end in one that is up to 0.1 eV per atom above the lowest.", "r²SCAN+rVV10 can choose the wrong magnetic order, or give one to a crystal that really has none."], "caution": "The crystal's structure or ground state is in some doubt; see the notes after the results.", "structure": {"cell": {"a": 8.09, "c": 22.318}, "sites": [["Tl", "3a", 0, 0, 0], ["Tl", "9e", 0.5, 0, 0], ["Ce", "3b", 0, 0, 0.5], ["Y", "9d", 0.5, 0, 0.5], ["S", "6c", 0, 0, 0.2331], ["S", "18h", 0.1622, 0.8378, 0.0992]], "relaxed_in": "r²SCAN+rVV10", "starting_structure": "a calculated one from the Alexandria database"}, "values": {"band_gap_eV": 2.06, "gap_type": null, "least_direct_gap_eV": null, "band_gap_with_spin_orbit_eV": null}, "ground_state": {"method": "r²SCAN+rVV10", "program": "dft", "energy_above_hull_meV_per_atom": 5, "band_gap_eV": 0.76, "band_gap_with_spin_orbit_eV": 0.62, "magnetic_order": "ferromagnetic", "kind_of_order_is_decided_in_this_method": false}, "notes_on_the_results": {"notes": ["HSE06 with spin–orbit coupling isn't set up here for magnets. The change that the coupling makes in r²SCAN+rVV10 would leave a gap of 1.91 eV, but what it does to this partly filled shell there needn't hold in HSE06.", "The remaining notes are on the crystal's structure and ground state.", "The magnetic order is undecided, since the lowest states are too close to rank with confidence. The spins lie 8.1 Å or more apart and hardly couple, so they would be paramagnetic at all but the lowest temperatures."]}, "run_times": {"this_property": ["HSE06 single point with band energies (16 atoms, 16 k-points, bands at 4 k-points, spin-polarised): 3.4 min on 16 vCPUs (Intel Xeon)."]}}